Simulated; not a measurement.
{"formula": "C2H2CuN3", "space_group": "P-1", "property": "refractive index and optical absorption", "method": {"name": "r²SCAN+rVV10 by independent particles, moved to HSE06's gap, without excitons, local fields, phonons or spin–orbit coupling", "program": "dft", "known_error": "In our tests on 54 crystals with direct gaps over 1.2 eV, it missed the refractive index measured below the gap by 3% on average, while Abbe numbers were about a quarter too high, and absorption near the edge was often only half the measured."}, "notes": ["Local fields would lower the index and the absorption most for light polarised perpendicular to its layers. In our tests on four layered semiconductors, that index less the one within the layers was 0.2 to 0.6 too high, so a large birefringence may be half the real one, and a small one many times too small or of the wrong sign.", "The onsets share the error of HSE06's gap. In our tests on 80 compounds of Cu or Ag, HSE06 missed the measured gap by 0.35 eV on average, and was usually too narrow.", "Coordinates of k are in the reciprocal axes of the conventional cell.", "The remaining notes are on the crystal's structure and ground state.", "The gap in r²SCAN+rVV10 is typically 20 to 30% too narrow, by our tests."], "values": {"refractive_index_at_long_wavelengths": 1.88, "electronic_permittivity": 3.52, "refractive_index_at_589_nm": 1.93, "refractive_index_at_589_nm_by_polarisation": {"at 40° from a": 1.69, "at 20° from c": 2.03, "at 50° from a": 2.04}, "birefringence_at_long_wavelengths": 0.33, "birefringence_at_589_nm": 0.351, "abbe_number": 24, "onset_of_direct_absorption_at_1_per_μm_eV": 3.78, "onset_above_band_gap_eV": 0.16, "onset_of_direct_absorption_at_10_per_μm_eV": 4.58, "direct_absorption_at_589_nm_per_μm": 0, "efficiency_of_an_ideal_solar_cell_0.5_μm_thick_by_direct_absorption_percent": 0.3}, "structure": {"cell": {"a": 7.593, "b": 8.417, "c": 10.453, "alpha": 79.82, "beta": 78.66, "gamma": 81.54}, "sites": [["Cu", "2i", 0.0796, 0.1631, 0.472], ["Cu", "2i", 0.1755, 0.6053, 0.7564], ["Cu", "2i", 0.3604, 0.9185, 0.9714], ["Cu", "2i", 0.4153, 0.3222, 0.2648], ["C", "2i", 0.0556, 0.1429, 0.094], ["C", "2i", 0.1773, 0.6031, 0.3701], ["C", "2i", 0.217, 0.016, 0.23], ["C", "2i", 0.2371, 0.0893, 0.7205], ["C", "2i", 0.2599, 0.4675, 0.0208], ["C", "2i", 0.3068, 0.4517, 0.5151], ["C", "2i", 0.3425, 0.9211, 0.5902], ["C", "2i", 0.4159, 0.3358, 0.876], ["N", "2i", 0.0002, 0.2087, 0.2033], ["N", "2i", 0.1061, 0.1257, 0.2921], ["N", "2i", 0.117, 0.6657, 0.4807], ["N", "2i", 0.1915, 0.0212, 0.1052], ["N", "2i", 0.2029, 0.5664, 0.5756], ["N", "2i", 0.2305, 0.0598, 0.5989], ["N", "2i", 0.2804, 0.4578, 0.8911], ["N", "2i", 0.297, 0.4688, 0.3859], ["N", "2i", 0.3461, 0.9776, 0.7832], ["N", "2i", 0.3732, 0.3605, 0.0821], ["N", "2i", 0.4155, 0.8677, 0.6973], ["N", "2i", 0.4748, 0.2736, 0.9873], ["H", "2i", -0.004, 0.1812, 0.0062], ["H", "2i", 0.135, 0.6552, 0.2774], ["H", "2i", 0.1634, 0.1932, 0.7627], ["H", "2i", 0.1604, 0.5524, 0.07], ["H", "2i", 0.3186, 0.9338, 0.2744], ["H", "2i", 0.3696, 0.8587, 0.5055], ["H", "2i", 0.3909, 0.3552, 0.5642], ["H", "2i", 0.4715, 0.2935, 0.7832]], "relaxed_in": "r²SCAN+rVV10", "starting_structure": "a measured one from the Crystallography Open Database"}, "ground_state": {"method": "r²SCAN+rVV10", "program": "dft", "energy_above_hull_meV_per_atom": 212, "magnetic_order": "none"}, "notes_on_the_results": {"notes": ["Every transition is moved up by 1.47 eV, which makes the least direct gap 3.76 eV, as in HSE06. The band gap in HSE06 is 3.62 eV, and without phonons nothing is absorbed between the two.", "The transition across r²SCAN+rVV10's least direct gap, at the zone-boundary point k = (0.5, 0, 0.5), is weak: its Kane energy 2|p|²/m is 0.10 eV, as a mean over polarisations. The first transition at that point whose mean Kane energy is 1 eV or more lies 2.05 eV higher.", "Some polarisation reaches 1 per μm at 3.76 eV, and at 4.11 eV all of them do, a spread of 0.36 eV. The first polarisation lies at 40° from a and the last at 39° from c, 88° apart.", "Up to 11 eV, the mean ε₂, smoothed by 0.1 eV, has peaks of 3.2 at 5.9 eV, 3.8 at 8.2 eV and 3.6 at 9.0 eV.", "The remaining notes are on the crystal's structure and ground state.", "Its volume ends 8% smaller than in the measured structure from which it began. The calculation leaves out thermal and zero-point expansion."]}, "run_times": {"this_property": ["HSE06 single point with band energies (64 atoms, 18 k-points, bands at 7 k-points): 49 s on 32 vCPUs (AMD EPYC).", "r²SCAN+rVV10 single point with independent-particle optics (64 atoms, 32 k-points, 331 bands, k·p interpolation between the k-points): 59 s on 16 vCPUs (AMD EPYC).", "r²SCAN+rVV10 single point with independent-particle optics (64 atoms, 32 k-points, 1 k-point for the optics, 83 empty bands): 32 s on 16 vCPUs (AMD EPYC).", "Together these used 50 vCPU-minutes."]}}